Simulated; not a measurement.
{"formula": "Rb3NpCl7", "space_group": "Cm", "property": "magnetic ground state among collinear orders", "method": {"name": "r²SCAN+rVV10", "program": "dft", "known_error": "On compounds of Ce, Yb and the actinides in our tests, it told rightly whether a magnet has a net moment or is an antiferromagnet in 29 of 41, and gave moments to 30 of 43 that have no magnetic order."}, "notes": ["The moments are spins alone, and a site's is that within a sphere whose radius is about 0.4 of its atom's shortest bond.", "The values with spin–orbit coupling rest on a further run, with no atom moved and the spins started along c. All the others leave it out. A small change in an actinide's spin doesn't show that the coupling matters little.", "A partly filled 5f shell has several states in r²SCAN, and a calculation can end in one that is up to 0.1 eV per atom above the lowest, with another gap and another ranking of the magnetic orders.", "The moments on neptunium are the spins alone, without the orbital moment, which opposes the spin and is usually as large or larger. The real moments on neptunium, and their order, may be quite different, or they may vanish.", "r²SCAN puts the filled 5f levels of neptunium too high and the empty ones too low, so the real gap may be much wider than r²SCAN's, as it was by 1.5 to 2 eV in our tests of three dioxides."], "caution": "Some of these results are doubtful; see the notes after them.", "structure": {"cell": {"a": 11.1, "b": 9.898, "c": 8.382, "beta": 127.86}, "sites": [["Rb", "2a", 0, 0, 0], ["Rb", "4b", 0.0157, 0.2799, 0.5953], ["Np", "2a", 0.5582, 0, 0.1431], ["Cl", "2a", 0.3648, 0, 0.2286], ["Cl", "2a", 0.7098, 0, 0.9926], ["Cl", "2a", 0.8622, 0, 0.5151], ["Cl", "4b", 0.1283, 0.2521, 0.3166], ["Cl", "4b", 0.3732, 0.1708, 0.8407]], "relaxed_in": "r²SCAN+rVV10", "starting_structure": "a calculated one from the Alexandria database"}, "values": {"magnetic_order": "ferromagnetic", "kind_of_order_is_decided_in_this_method": false, "net_moment_μB_per_formula_unit": 3.0, "magnetisation_T": 0.096, "site_moments_μB": {"Np": 2.87}, "with_spin_orbit": {"sizes_of_spin_moments_μB": {"Np": 2.73}, "net_spin_moment_μB_per_formula_unit": 2.87}, "without_it_on_the_same_k_points": {"sizes_of_spin_moments_μB": {"Np": 2.87}, "net_spin_moment_μB_per_formula_unit": 3.0}, "list_of_orders": [{"order": "parallel spins", "energy_meV_per_magnetic_atom": 0}, {"order": "spins opposed in half of the Np–Np pairs at 7.44 Å and half at 8.27 Å", "energy_meV_per_magnetic_atom": 0.2}, {"order": "spins opposed in none of the Np–Np pairs at 7.44 Å and all at 8.27 Å", "energy_meV_per_magnetic_atom": 0.3}, {"order": "spins opposed in all of the Np–Np pairs at 7.44 Å and none at 8.27 Å", "energy_meV_per_magnetic_atom": 0.3}]}, "ground_state": {"method": "r²SCAN+rVV10", "program": "dft", "energy_above_hull_meV_per_atom": 61}, "notes_on_the_results": {"notes": ["By their coarse meshes of k-points, the list's energies can be several meV off.", "The magnetic order is undecided, since the lowest states are too close to rank with confidence. One of them has opposed spins and no net moment, and the values are for another. The spins lie 7.4 Å or more apart and hardly couple, so they would be paramagnetic at all but the lowest temperatures.", "This is the lowest state found from six collinear starts. The list's distances and energies, per Np, are from rougher runs with fewer k-points, on the structure relaxed from parallel spins. With the full k-points, and relaxed only where that promised a gain, the best other state lies 0.2 meV per Np higher. The list leaves out further states, from +0.4 up."]}}